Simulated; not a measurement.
{"formula": "SmCoB5O10", "space_group": "P2_1/c", "property": "effective masses", "method": {"name": "r²SCAN+U without spin–orbit coupling or phonons, as the bare bands' conductivity masses, averaged over each edge's carriers at 300 K", "program": "Our DFT code and BoltzTraP2 26.3.1"}, "notes": ["A carrier's mass is the harmonic mean over directions.", "The distance to the next band is the least at one k-point, among the states within 0.1 eV of the edge.", "A density-of-states mass is that of one band with both spins which would hold as many carriers.", "Real 4f levels, which are left out, can lie within the gap, and then take the place of a band edge.", "The moments are held in their order, which a real crystal may have lost at 300 K. Another order, even of nearly the same energy, can halve or double a heavy mass.", "Values are capped at 50 mₑ. A heavier mass is only rough, and the interpolation's noise can make it far too light.", "These masses can depend strongly on the U, and with the same U two codes differed by a quarter in one of our tests. Real carriers in such a crystal may hop as small polarons, which are left out.", "Coordinates of k are in the reciprocal axes of the conventional cell.", "The remaining notes are on the crystal's structure and ground state.", "Sm is calculated as trivalent, with its 4f electrons held in the core, so their moment and levels are left out. Its PAW file is pslibrary's, regenerated with an added f projector that was set by agreement with VASP.", "Sm's empty 4f level may really lie below the conduction band, and narrow the gap.", "In our tests on oxides, the gap in r²SCAN with a U missed measured ones by 0.5 eV on average, and was about as often too wide as too narrow.", "r²SCAN+U can choose the wrong magnetic order, or give one to a crystal that really has none."], "caution": "Some of these results are doubtful; see the notes after them.", "values": {"electron_mass_mₑ": "over 50", "electron_masses_by_direction_mₑ": {"at 14° from the normal to the bc plane": "over 50", "along b": "over 50", "at 14° from c": "over 50"}, "electron_density_of_states_mass_mₑ": 26, "effective_density_of_conduction_states_at_300_K_per_cm3": 3.4e+21, "conduction_bottom_at": "zone-boundary point k = (0.5, 0, −0.5)", "distance_to_the_next_conduction_band_of_its_spin_eV": 0.0, "distance_to_the_conduction_bottom_of_the_other_spin_eV": 1.97, "hole_mass_mₑ": 32, "hole_masses_by_direction_mₑ": {"at 5° from c": 25, "along b": 27, "at 5° from the normal to the bc plane": "over 50"}, "hole_density_of_states_mass_mₑ": 9.8, "effective_density_of_valence_states_at_300_K_per_cm3": 7.7e+20, "valence_top_at": "Γ", "distance_to_the_next_valence_band_of_its_spin_eV": 0.0, "distance_to_the_valence_top_of_the_other_spin_eV": 0.21}, "structure": {"cell": {"a": 8.628, "b": 7.605, "c": 12.416, "beta": 130.78}, "sites": [["Sm", "4e", 0.0531, 0.1863, 0.2359], ["Co", "4e", 0.4708, 0.5912, 0.8727], ["B", "4e", 0.0903, 0.6727, 0.6074], ["B", "4e", 0.1545, 0.596, 1.0002], ["B", "4e", 0.2725, 0.0332, 0.0526], ["B", "4e", 0.3489, 0.5787, 0.2621], ["B", "4e", 0.4819, 0.1862, 0.913], ["O", "4e", 0.0273, 0.7243, 0.9857], ["O", "4e", 0.0894, 0.1077, 0.9147], ["O", "4e", 0.1161, 0.5449, 0.8814], ["O", "4e", 0.207, 0.716, 0.2368], ["O", "4e", 0.2273, 0.5232, 0.6442], ["O", "4e", 0.3159, 0.5342, 0.1321], ["O", "4e", 0.3225, 0.6269, 0.5091], ["O", "4e", 0.3185, 0.085, 0.808], ["O", "4e", 0.428, 0.1526, 0.4289], ["O", "4e", 0.4463, 0.1506, 0.1313]], "relaxed_in": "r²SCAN+U (U = 2.3 eV on Co)", "starting_structure": "a calculated one from the Materials Project"}, "ground_state": {"method": "r²SCAN+U", "program": "our DFT code", "energy_above_hull_meV_per_atom": 0, "magnetic_order_without_4f_moments": "ferromagnetic", "kind_of_order_is_decided_in_this_method": false}, "notes_on_the_results": {"notes": ["The conduction band comes within 0.02 eV of its bottom at Γ too.", "Electrons, whose edge lies at the zone-boundary point k = (0.5, 0, −0.5): 300 mₑ at 14° from the normal to the bc plane, 340 along b and 450 at 14° from c, with a harmonic mean of 360. Their band comes within 0.02 eV of that edge at Γ, where the gap counts as direct. Their density-of-states mass, that of one band with both spins which would hold as many carriers as all their valleys do, is 26.5 mₑ. Two bands of one spin meet at the edge, to within 5 meV. The other spin's edge lies about 1.97 eV higher.", "Holes, whose edge lies at Γ: 24.6 mₑ at 5° from c, 26.9 along b and 61 at 5° from the normal to the bc plane, with a harmonic mean of 31.8. Their density-of-states mass, that of one band with both spins which would hold as many carriers as all their valleys do, is 9.83 mₑ. At the edge's own wavevector, the next band of its spin lies 0.08 eV lower. Among the states within 0.1 eV of the edge, that vertical distance falls to zero. The other spin's edge lies about 0.21 eV lower.", "A check of the slopes at some points suggests that the interpolation makes the holes about 9% too light.", "The remaining notes are on the crystal's structure and ground state.", "The magnetic order is undecided, since the lowest states are too close to rank with confidence."], "on_the_method": {"known_error": "We have no test on magnets or on bands as narrow as its electrons' and holes', whose masses depend strongly on the functional and the U, and whose real carriers often hop as small polarons."}}, "run_times": {"this_property": ["Our DFT code, r²SCAN+U single point with band energies, 7 runs (68 atoms, 75 k-points, spin-polarised): from 54 s (bands at 1 k-point) to 5.9 min (bands at 160 k-points) on 16 vCPUs, summing to 27 min.", "BoltzTraP2, band interpolation and Boltzmann transport (68 atoms, 19 bands, 127 irreducible k-points): 4 s on 4 vCPUs (AMD EPYC).", "Together these used 7.3 vCPU-hours."]}}